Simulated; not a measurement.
{"formula": "C7H15NO4", "space_group": "P2_1", "property": "relaxed structure and formation energy", "method": {"name": "r²SCAN+rVV10", "program": "dft", "known_error": "On molecular and organic crystals with hydrogen in our tests, none with a Hubbard U, it put 14 formation energies 0.1 eV per atom below their measured enthalpies, and made volumes 5% too small, on average. Its competing phases and elements may have used any of our builds. Put on one zero, their energies agreed within 0.13 meV per atom in nine of ten, but about one magnetic run in fifty ended in another state."}, "notes": ["The hull is built from a list of measured and predicted phases of these elements, in the same method. Most of those were relaxed by a learned potential and then loosely by DFT, which in a few left the potential's cell as it was.", "The formation energy leaves out zero-point energy, which matters with so much hydrogen.", "The cohesive energy is relative to free atoms, and not to free molecules.", "An organic compound can lie far above the hull and still keep, since its bonds change only over high barriers.", "The groups are judged by their atoms' distances, and leave out bonds to metals.", "A label such as C1 counts that element's sites, in the structure's order.", "The formation energy is relative to graphite, H₂ molecules, O₂ molecules and N₂ molecules.", "Our list of phases has no other structure of this formula, so none was compared.", "In a crystal of molecules, the gap in r²SCAN+rVV10 was typically 35 to 45% narrower than by G₀W₀ in our tests."], "structure": {"cell": {"a": 5.966, "b": 7.05, "c": 9.842, "beta": 105.64}, "sites": [["C", "2a", 0.0173, 0, 0.2238], ["C", "2a", 0.1152, 0.3451, 0.2849], ["C", "2a", 0.1278, 0.9239, 0.7813], ["C", "2a", 0.1745, 0.3069, 0.4437], ["C", "2a", 0.2041, 0.1905, 0.0774], ["C", "2a", 0.374, 0.1584, 0.4694], ["C", "2a", 0.4122, 0.1207, 0.3248], ["H", "2a", 0.0285, 0.1822, 0.5749], ["H", "2a", -0.0107, 0.9898, 0.3281], ["H", "2a", 0.0315, 0.2097, 0.0062], ["H", "2a", 0.1024, 0.8727, 0.2], ["H", "2a", 0.1462, 0.5274, 0.8542], ["H", "2a", 0.2374, 0.4503, 0.2644], ["H", "2a", 0.2334, 0.4394, 0.4998], ["H", "2a", 0.285, 0.064, 0.0482], ["H", "2a", 0.314, 0.3139, 0.0778], ["H", "2a", 0.3187, 0.0309, 0.5145], ["H", "2a", 0.3641, 0.732, 0.056], ["H", "2a", 0.4599, 0.9761, 0.3049], ["H", "2a", 0.4634, 0.7193, 0.6996], ["H", "2a", 0.4509, 0.1516, 0.813], ["H", "2a", 0.4665, 0.7101, 0.457], ["O", "2a", 0.0257, 0.7403, 0.5197], ["O", "2a", 0.1631, 0.084, 0.7331], ["O", "2a", 0.2686, 0.8349, 0.8761], ["O", "2a", 0.3859, 0.6929, 0.1533], ["N", "2a", 0.1794, 0.1628, 0.2225]], "relaxed_in": "r²SCAN+rVV10", "before_relaxation": {"source": "a measured one from the Crystallography Open Database", "space_group": "P2_1", "cell": {"a": 6.065, "b": 7.18, "c": 10.004, "beta": 105.73}, "sites": [["C", "2a", 0.0192, 0, 0.2248], ["C", "2a", 0.1147, 0.3403, 0.2858], ["C", "2a", 0.1268, 0.9179, 0.7792], ["C", "2a", 0.1755, 0.3024, 0.4425], ["C", "2a", 0.2034, 0.1901, 0.0806], ["C", "2a", 0.3733, 0.1581, 0.4673], ["C", "2a", 0.4094, 0.1201, 0.3245], ["H", "2a", 0.016, 0.1887, 0.556], ["H", "2a", 0.0188, 0.9713, 0.3225], ["H", "2a", 0.0551, 0.2361, 0.0185], ["H", "2a", 0.0725, 0.8882, 0.1827], ["H", "2a", 0.1394, 0.5335, 0.8305], ["H", "2a", 0.2031, 0.4479, 0.2633], ["H", "2a", 0.2246, 0.4153, 0.5016], ["H", "2a", 0.2451, 0.0694, 0.0439], ["H", "2a", 0.3263, 0.284, 0.0834], ["H", "2a", 0.3298, 0.0409, 0.5078], ["H", "2a", 0.377, 0.7157, 0.074], ["H", "2a", 0.4541, 0.9874, 0.3166], ["H", "2a", 0.4698, 0.704, 0.6931], ["H", "2a", 0.471, 0.1597, 0.818], ["H", "2a", 0.484, 0.7103, 0.4685], ["O", "2a", 0.0208, 0.7348, 0.521], ["O", "2a", 0.1622, 0.0718, 0.7291], ["O", "2a", 0.2617, 0.8322, 0.8743], ["O", "2a", 0.3928, 0.6949, 0.1546], ["N", "2a", 0.1785, 0.1613, 0.2241]]}}, "values": {"formation_energy_eV_per_atom": -0.441, "energy_above_hull_meV_per_atom": 137, "cohesive_energy_eV_per_atom": 4.34, "band_gap_eV": 5.84, "gap_is_direct": false, "least_direct_gap_eV": 5.86, "density_g_per_cm3": 1.48, "volume_Å3_per_atom": 7.38, "magnetic_order": "none", "covalent_groups_of_non_metals_per_formula_unit": {"C7H13NO3": 1, "H2O": 1}, "dimensions_of_bonding": 0, "is_polar": true, "nearest_neighbours_Å": {"H–O": 0.97, "C–H": 1.08, "C–O": 1.24, "C–N": 1.49}, "neighbours": {"C1 and C5": "3 H at 1.08 to 1.09 Å and 1 N at 1.49 to 1.50 Å", "C2": "1 H at 1.10 Å, 1 N at 1.52 Å and 2 C at 1.52 and 1.53 Å", "C3": "2 O at 1.24 and 1.26 Å (126° apart) and 1 C at 1.52 Å", "C4": "1 H at 1.09 Å, 1 O at 1.42 Å and 2 C at 1.53 and 1.55 Å", "C6": "2 H at 1.09 Å (108° apart) and 2 C at 1.52 and 1.55 Å (C–C–C 105°)", "C7": "2 H at 1.09 Å (109° apart), 1 N at 1.51 Å and 1 C at 1.52 Å (N–C–C 104°)", "H1": "1 O at 0.99 Å, facing 1 O at 1.69 Å (O–H···O 171°)", "H2, H3, H4, H5, H6, H7, H8, H9, H10, H12, H13 and H15": "1 C at 1.08 to 1.10 Å", "H11 and H14": "1 O at 0.97 to 0.98 Å, facing 1 O at 1.75 to 1.85 Å (O–H···O 168 to 173°)", "O1": "1 H at 0.99 Å and 1 C at 1.42 Å", "O2 and O3": "1 C at 1.24 to 1.26 Å", "O4": "2 H at 0.97 and 0.98 Å (106° apart)", "N": "4 C at 1.49 to 1.52 Å"}, "lowest_mixture_of_other_formulas": [{"formula": "H2O", "space_group": "R-3", "share_of_atoms": 0.333, "formation_energy_eV_per_atom": -1.067, "structure_is_from": "the Materials Project"}, {"formula": "NH3·H2O", "space_group": "Pbca", "share_of_atoms": 0.259, "formation_energy_eV_per_atom": -0.675}, {"formula": "C", "share_of_atoms": 0.222}, {"formula": "CH4", "space_group": "I-43m", "share_of_atoms": 0.185, "formation_energy_eV_per_atom": -0.258, "structure_is_from": "the Materials Project"}], "energy_above_that_mixture_meV_per_atom": 137}, "measured": ["Measured at 150 K: a = 6.065 Å, b = 7.180 Å, c = 10.004 Å and β = 105.73° (Acta Crystallographica E, 2007; COD 2215204). The relaxed volume is 4.9% smaller. In the measured cell, the relaxed fractional coordinates put every atom but H within 0.08 Å of its measured place, and every H within 0.27 Å. A measured place of H is often rough, above all where it was found with X-rays, which hardly see H and put it too near the atom that it is bonded to."], "notes_on_the_results": {"notes": ["DFT reaches this structure both by itself and after a learned potential has taken the relaxation's first steps. No distortion of lower symmetry was looked for, except any that an order of spins or orbitals brings, so the crystal may be unstable against one.", "The strongest bonds, judged by their lengths, form separate C₇H₁₃O₃N and H₂O groups, and the shortest contact between those is H–O at 1.69 Å. That joins two of one kind of part, and not parts of different kinds. Between atoms other than H it is O–O at 2.68 Å.", "No moments survive from a start with parallel spins.", "The band gap is indirect, from the zone-boundary point k = (0, 0, 0.5) to a point near k = (0.43, 0.23, −0.51). The least direct gap lies at a point near k = (0.48, 0.4, −0.48). Here k is in the reciprocal axes of the conventional cell."]}, "run_times": {"relaxation_and_ground_state": ["The learned potential PET-MAD, first guess at the structure, which DFT may not use (54 atoms): 34 s on 4 vCPUs (AMD EPYC).", "r²SCAN+rVV10 single point, 2 runs (54 atoms, 24 k-points, spin-polarised): 13 s each on 16 vCPUs (AMD EPYC).", "r²SCAN+rVV10 relaxation, 3 runs (54 atoms): from 24 s (108 k-points, 2 steps) to 30 s (24 k-points, 11 steps) on 16 vCPUs (AMD EPYC), summing to 79 s.", "r²SCAN+rVV10 single point with band energies, 2 runs (54 atoms, 24 k-points): 18 s (bands at 41 k-points) and 30 s (bands at 80 k-points) on 16 vCPUs (AMD EPYC).", "Together these used 43 vCPU-minutes."]}}